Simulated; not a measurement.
{"formula": "Ca2CoNi3As4", "space_group": "P-4m2", "property": "magnetocrystalline anisotropy and orbital moments", "method": {"name": "r²SCAN with spin–orbit coupling, in the projected form, by second variation, summed by tetrahedra", "program": "dft", "known_error": "On 20 ferromagnetic metals in our tests, given their measured structures and orders, it had the measured easy direction for 16 and the anisotropy constant within a factor of two for 10, but another order can reverse its sign. r²SCAN has no unique form for spins that can tilt. On 60 random magnets with small cells, in the DFT code but with smearing, older PAW data and coarser k-meshes, the spin–orbit part in its multicollinear form, which we trust less, differed from the projected form's by a median of 21%, and had the other sign for 6. In the projected form, second variation came within 10% of self-consistent runs for 56 of the 58 of those that had both."}, "notes": ["The anisotropy is for 0 K, and includes the dipolar energy. We haven't tested the orbital moments against measurements.", "An element's sites are numbered as they come in the structure.", "The remaining notes are on the crystal's structure and ground state.", "r²SCAN puts the magnetic metals Cr, Fe and Co too low in energy beside many of their compounds, so one that has been made can seem unstable, most of all where that element is among its competing phases.", "r²SCAN can give a metal moments that are too large, or that the real one lacks, and can choose the wrong order."], "caution": "The crystal's structure or ground state is in some doubt; see the notes after the results.", "values": {"anisotropy_constant_MJ_per_m3": -0.38, "anisotropy_energy_meV_per_magnetic_atom": -0.38, "easy_plane_at_right_angles_to": "c", "direction_is_clear_of_the_k_point_error": true, "spin_magnetisation_T": 0.13, "orbital_moments_μB": {"spins along c": {"Co": 0.077, "Ni1": 0.027, "Ni2": 0.0}, "spins along a": {"Co": 0.077, "Ni1": 0.009, "Ni2": 0.002}}}, "structure": {"cell": {"a": 4.104, "c": 9.62}, "sites": [["Ca", "2g", 0, 0.5, 0.2495], ["Co", "1a", 0, 0, 0], ["Ni", "1b", 0.5, 0.5, 0], ["Ni", "2g", 0, 0.5, 0.6218], ["As", "1c", 0.5, 0.5, 0.5], ["As", "1d", 0, 0, 0.5], ["As", "2g", 0, 0.5, 0.8676]], "relaxed_in": "r²SCAN", "starting_structure": "a calculated one from the Alexandria database"}, "ground_state": {"method": "r²SCAN", "program": "dft", "energy_above_hull_meV_per_atom": 12, "magnetic_order": "ferromagnetic", "kind_of_order_is_decided_in_this_method": false}, "notes_on_the_results": {"notes": ["Spin–orbit coupling is added to the collinear state by second variation. In r²SCAN the spin moments within atomic spheres are Co 1.48, Ni1 0.32, Ni2 −0.03 μB. The magnetic atoms are taken to be those of Co.", "The spins lie in the plane at right angles to c. Along c they cost 0.383 meV per magnetic atom more, so K = −0.379 MJ/m³, to within about 0.031 from the k-points and how they are summed.", "In meV per magnetic atom, the energy along a less that along c is made of −0.337 from spin–orbit coupling in second variation with smearing, −0.033 from removing the smearing and −0.013 from the dipolar fields between the atoms (without a sample's shape). Half the change in each element's spin–orbit energy is Ca −0.001, Co −0.208, Ni −0.257, As +0.136. That splits what two elements cause together equally between them, and would add up to the first part if second order were exact.", "Orbital moments are means over a site's atoms, projected on orthogonalised (Löwdin) atomic orbitals, in second variation, and positive where parallel to the atom's spin.", "The anisotropy field 2|K|/M would be 7.3 T, but no field, magnetic hardness or energy product is given as a value where μ₀M is under 0.2 T.", "The dipolar part is summed over the spin density of the run without spin–orbit coupling. It leaves out each atom's field on itself, taking an atom to be all the points that lie nearest to it.", "In its projected form, r²SCAN sees the spin density only along the direction that is being tested, so a tilt of the spins away from that direction has no exchange field.", "The finest k-mesh has 2,592 points. The directions' energies are summed on it by tetrahedra, which have no smearing but converge more slowly with the k-mesh. The density, the spin and orbital moments and the elements' shares have a Gaussian smearing of 0.1 eV. The PAW data and the cutoff, of 561 eV, are the defaults of the DFT code.", "The remaining notes are on the crystal's structure and ground state.", "The magnetic order is undecided, since the lowest states are too close to rank with confidence."]}, "run_times": {"this_property": ["r²SCAN single point (10 atoms, 324 k-points, spin-polarised): 84 s on 4 vCPUs (Intel Xeon).", "NumPy and SciPy, dipolar sum over the spin density: 10 s on 4 vCPUs (Intel Xeon).", "r²SCAN single point with force-theorem magnetic anisotropy, continued from the converged state (10 atoms, 324 k-points, 2,592-point k-mesh for the non-self-consistent bands, spin-polarised): 14 min on 4 vCPUs (Intel Xeon).", "Together these used 60 vCPU-minutes."]}}